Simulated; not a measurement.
{"material": "amorphous Si₅₄Al₄₆ oxide", "family": "silicate glasses and oxynitrides", "design": {"base": "Si", "second": "Al", "second_percent": 46, "third": null, "third_percent": 0, "fourth": null, "fourth_percent": 0, "nitrogen": 0}, "nominal_atomic_percent": {"Al": 16.61, "O": 63.9, "Si": 19.49}, "method": "The learned potential PET-MAD-S 1.6 cooled 6 melts of about 97 atoms (starting temperature 3800 to 4200 K) at 84 to 92 K/ps, with its pressure corrected to DFT's, to 45% of their starting temperature, and then to 300 K in a few ps. r²SCAN+rVV10 then relaxed each glass's atoms and volume at 0 K. Springs kept the hot anions from pairing. So fast a quench leaves more disorder than a real glass has, and the composition may really crystallise or unmix. VASP then calculated the cells in r²SCAN+rVV10 at one k-point, without spin. A cell counts as relaxed if no force is over 0.15 eV/Å. A learned potential proposes how the ions follow a strain or a field, and directions in which it slides are pinned. That can leave one cell's modulus a fifth too high. The moduli are Voigt's averages, an upper bound. Neighbours are counted within 1.32 times the cation's usual distance to its three nearest anions, and their means are over the cations. The mean bond length averages each kind of bond's median. The formation energy is from the elements' crystals and molecules, whose runs had their own cutoff and k-meshes, with no correction. The electrons' responses are plain r²SCAN's. The spectrum is of independent electrons on a finer mesh, with the empty bands raised by HSE06's shift. Tauc's line is fitted where α is 30,000 to 200,000 per cm, and no gap is given where it ends well below the cells' lowest transitions. The index is at 633 nm, from ε∞ in a finite field, with that spectrum's dispersion.", "check_against_measurements": {"summary": "Against measurements on dense films and bulk glasses of oxides and oxynitrides, this method's mean error, and its root-mean-square error in a change, were: density 1% low and 5% (45 cases); Young's modulus 18% low and 21% (29 cases); index 1% high and 3% (34 cases); dielectric constant κ 3% low and 37% (76 cases); Tauc gap 13% low and 23% (31 cases, and 1 with no value). Over amorphous materials of all sorts, they were 1% high and 2% for 50 bond lengths, and 1% high and 13% for 53 coordination numbers. No formation energy or thermal conductivity was compared.", "properties": {"density": {"bar": "met", "least_change_taken_as_resolved": "12%"}, "Young's modulus": {"bar": "missed, with an error in a change of 21% (23% among films), against a bar of 11% and 64% for predicting no change", "least_change_taken_as_resolved": "26%"}, "refractive index": {"bar": "missed, with an error in a change of 4.1% among films, against a bar of 3.5% and 19% for predicting no change", "least_change_taken_as_resolved": "7%"}, "dielectric constant κ": {"bar": "missed, with an error in a change of 37% (45% among films), against a bar of 15% and 90% for predicting no change", "least_change_taken_as_resolved": "45%"}, "Tauc gap": {"bar": "missed, with an error in a change of 23%, against a bar of 9% and 39% for predicting no change", "least_change_taken_as_resolved": "26%"}, "mean bond length": {"bar": "missed, with an error in a change of 2.7% among films, against a bar of 2% and 22% for predicting no change", "least_change_taken_as_resolved": "4%"}, "mean coordination number": {"bar": "missed, with an error in a change of 13% (15% among films), against a bar of 10% and 69% for predicting no change", "least_change_taken_as_resolved": "17%"}}}, "density_g_per_cm3": {"mean": 2.588, "standard_error": 0.019, "cells": 6}, "youngs_modulus_gpa": {"mean": 83.666, "standard_error": 3.332, "cells": 6}, "refractive_index": {"mean": 1.548, "standard_error": 0.005, "cells": 4}, "static_dielectric_constant": {"mean": 5.618, "standard_error": 0.175, "cells": 4}, "tauc_gap_ev": {"mean": 6.317, "standard_error": 0.054, "cells": 4}, "mean_coordination": {"mean": 4.152, "standard_error": 0.012, "cells": 6}, "mean_bond_length_angstrom": {"mean": 1.703, "standard_error": 0.002, "cells": 6}, "formation_energy_ev_per_atom": {"mean": -3.025, "standard_error": 0.002, "cells": 6}, "reuss_lower_bound_on_youngs_modulus_gpa": 62.49, "neighbours": {"Al": {"O": {"number": 4.312, "median_distance_angstrom": 1.793}}, "O": {"Al": {"number": 1.113, "median_distance_angstrom": 1.793}, "Si": {"number": 1.231, "median_distance_angstrom": 1.621}}, "Si": {"O": {"number": 4.018, "median_distance_angstrom": 1.621}}}, "spectrum": {"note": "Near and below the gap it includes the defect states that so fast a quench leaves.", "photon_energy_ev": [5.3, 5.8, 6.3, 6.8, 7.3, 7.8, 8.3, 8.8, 9.3], "epsilon_2": [0.0, 0.004, 0.012, 0.047, 0.147, 0.261, 0.427, 0.63, 0.795]}, "notes_on_the_results": {"remarks": ["HSE06's highest filled and lowest empty levels at Γ, which may be a defect's, lie 5.91, 5.89, 5.81, 5.85 eV apart in the cells. It puts the six levels on each side of the gap 1.15 eV further apart, on average, than r²SCAN does.", "Tauc's line is fitted to the cells' mean r²SCAN spectrum of independent electrons, raised by that much, where α is 30,000 to 200,000 cm⁻¹. α first reaches 10,000 cm⁻¹ at 6.85 eV and 100,000 cm⁻¹ at 8.30 eV.", "The cells' own indices are 1.556, 1.545, 1.536, 1.554, and those cells' mean density is 2.569 g/cm³."]}, "run_times": ["melt and quench on the learned potential PET-MAD-S 1.6, 3 runs (97 atoms): 6,291 to 6,544 s each on 4 vCPUs (AMD EPYC).", "r²SCAN+rVV10 relaxation in VASP, 6 runs (97 atoms): 187 to 283 s each on 16 vCPUs (AMD EPYC, Intel Xeon).", "r²SCAN response to a field in VASP, 4 runs (97 atoms): 554 to 899 s each on 16 vCPUs (AMD EPYC, Intel Xeon).", "r²SCAN+rVV10 force constants in VASP, 4 runs (97 atoms): 357 to 645 s each on 16 vCPUs (AMD EPYC, Intel Xeon).", "r²SCAN+rVV10 elastic constants in VASP, 6 runs (97 atoms): 476 to 868 s each on 16 vCPUs (AMD EPYC, Intel Xeon).", "HSE06 levels in VASP, 4 runs (97 atoms): 97 to 128 s each on 16 vCPUs (AMD EPYC).", "r²SCAN optical spectrum in VASP, 4 runs (97 atoms): 297 to 627 s each on 16 vCPUs (AMD EPYC, Intel Xeon).", "melt and quench on the learned potential PET-MAD-S 1.6 (with VASP's single points, to correct its pressure), 3 runs (97 atoms): 6,417 to 6,493 s each on 4 vCPUs (AMD EPYC).", "r²SCAN response to a field in VASP (again, by damped steps, as the Born charges had missed their sum rule), 2 runs (97 atoms): 1,303 to 1,658 s each on 16 vCPUs (AMD EPYC)."]}